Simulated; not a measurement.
{"material": "amorphous Mg₀.₆Ga₀.₄O₁.₂ on GaSb", "family": "amorphous insulators on silicon, germanium and other cubic channels", "design": {"channel": "GaSb", "host": "Mg", "guest": "Ga", "share": 0.4, "nitrogen": 0}, "what": "one periodic stack of amorphous Mg₀.₆Ga₀.₄O₁.₂ and GaSb(001), with two interfaces", "formula": "Ga84Mg54O120Sb40", "method": "A stack is periodic, with two abrupt interfaces on GaSb(001), and has no native oxide, interlayer, hydrogen or fixed charge. Both of the channel's faces end in Ga. The insulator has just enough extra anions to take the electrons of the faces' cut bonds. The insulator was melted and quenched between the faces by the learned potential PET-MAD, with every mass set to 25 u, under restraints that keep the channel whole, its back bonds free of anions, the anions apart and the film unpolarised. Then r²SCAN relaxed it for up to about eight steps at one k-point, with the channel's inner planes held, and lined up the two sides by the potentials at their atoms. The insulator's edges are medians over 6 cells of the glass alone, which PET-MAD quenched and r²SCAN relaxed. They are from PBE0 with 1/ε∞ of exact exchange, in one snapshot of PET-MAD's zero-point and 300 K vibrations. The channel's edges are HSE06's at r²SCAN's lattice, with the valence edge raised as spin–orbit coupling raises r²SCAN's. The code is our DFT code, but for the channel's lattice and spin–orbit shift and the glass's ε∞, which are VASP's.", "check_against_measurements": {"summary": "This method failed its check, against internal photoemission from one group on 12 channels and photoemission from seven groups on silicon. Between channels, a change in the insulator's conduction edge over the channel's valence edge was 0.68 eV off (root mean square), where 0.5 was allowed and predicting no change gives 0.70. A change of insulator was 0.69 eV off for electrons, against 0.64, and 0.87 for holes, against 0.92. Without silica, both were about twice as far off as predicting no change. Against internal photoemission, the conduction edges of insulators other than silica lay 0.5 eV too low on silicon, on average, and 0.5 eV too high on germanium. Barriers for holes were 0.7 eV too high on average, and Al₂O₃'s and HfO₂'s on silicon 0.9 to 2.3 eV too high. Nine of the alloy channels weren't compared, SiGe among them. The channel's gap, which the barrier for electrons subtracts, is unchecked, as are the density, the permittivity and the bonds.", "properties": {}}, "caveats": ["The potential feels no long-range field, and it sets where the ions near the interface end up, and so the interface's dipole. Melting eight pairs again in r²SCAN moved their mean barriers by up to 0.7 eV, and the standard errors leave that out.", "A stack has a gap if r²SCAN gives it over 0.3 eV at its one k-point. The others are averaged in, and the mean is unsound if they are the majority.", "By our own rule, a cell is partly crystallised if its cations' strongest Bragg peak is over half a perfect crystal's. Glassy ones have 0.15 to 0.4 of it, and some lie between.", "The hybrid's gaps of these glasses can miss those of real films by about 2 eV either way. Silica's is 9.9 eV against a measured 8.9 (Afanas'ev and Stesmans, 2000)."], "this_stack": {"electron_barrier_ev": 0.393, "hole_barrier_ev": 4.405, "r2scan_gap_at_one_k_point_ev": 0.764}, "mean_of_all_stacks": {"electron_barrier_ev": 0.905, "hole_barrier_ev": 3.893, "percent_with_a_gap": 100.0}, "partly_crystallised": false, "strongest_bragg_peak_of_the_cations": 0.171, "mean_atom_of_the_channel_faces": {"bonds_to_insulator_anions": 2.062, "bonds_to_insulator_cations": 0.438, "bonds_along_the_face": 0.0, "share_with_under_four_bonds": 0.0}, "largest_force_left_ev_angstrom": 0.063, "quench_ps": 14.7, "structure_from_learned_potential": {"lattice_angstrom": [[12.272, 0.0, 0.0], [0.0, 12.272, 0.0], [0.0, 0.0, 35.129]], "sites_fractional": [["Ga", 0.9815, 0.9811, 0.4334], ["Ga", 0.2887, 0.2863, 0.4492], ["Ga", 0.0369, 0.5383, 0.432], ["Ga", 0.2428, 0.7288, 0.4335], ["Ga", 0.543, 0.0206, 0.4407], ["Ga", 0.7374, 0.2294, 0.4342], ["Ga", 0.4917, 0.4766, 0.4372], ["Ga", 0.785, 0.7821, 0.437], ["Sb", 0.1383, 0.3745, 0.3971], ["Sb", 0.3804, 0.1255, 0.4022], ["Sb", 0.1273, 0.8716, 0.3926], ["Sb", 0.3802, 0.6147, 0.3926], ["Sb", 0.6282, 0.3709, 0.3925], ["Sb", 0.8743, 0.1209, 0.3901], ["Sb", 0.6318, 0.8761, 0.3935], ["Sb", 0.8803, 0.6324, 0.392], ["Ga", 0.0042, 0.2516, 0.3512], ["Ga", 0.2536, 0.0035, 0.3525], ["Ga", 0.0025, 0.7541, 0.3481], ["Ga", 0.2518, 0.4979, 0.3491], ["Ga", 0.4972, 0.2467, 0.3513], ["Ga", 0.7494, 0.999, 0.3478], ["Ga", 0.5018, 0.7492, 0.3509], ["Ga", 0.7522, 0.5015, 0.3502], ["Sb", 0.125, 0.125, 0.3057], ["Sb", 0.375, 0.375, 0.3057], ["Sb", 0.125, 0.625, 0.3057], ["Sb", 0.375, 0.875, 0.3057], ["Sb", 0.625, 0.125, 0.3057], ["Sb", 0.875, 0.375, 0.3057], ["Sb", 0.625, 0.625, 0.3057], ["Sb", 0.875, 0.875, 0.3057], ["Ga", 0.0, 0.0, 0.262], ["Ga", 0.25, 0.25, 0.262], ["Ga", 0.0, 0.5, 0.262], ["Ga", 0.25, 0.75, 0.262], ["Ga", 0.5, 0.0, 0.262], ["Ga", 0.75, 0.25, 0.262], ["Ga", 0.5, 0.5, 0.262], ["Ga", 0.75, 0.75, 0.262], ["Sb", 0.125, 0.375, 0.2183], ["Sb", 0.375, 0.125, 0.2183], ["Sb", 0.125, 0.875, 0.2183], ["Sb", 0.375, 0.625, 0.2183], ["Sb", 0.625, 0.375, 0.2183], ["Sb", 0.875, 0.125, 0.2183], ["Sb", 0.625, 0.875, 0.2183], ["Sb", 0.875, 0.625, 0.2183], ["Ga", 0.0, 0.25, 0.1747], ["Ga", 0.25, 0.0, 0.1747], ["Ga", 0.0, 0.75, 0.1747], ["Ga", 0.25, 0.5, 0.1747], ["Ga", 0.5, 0.25, 0.1747], ["Ga", 0.75, 0.0, 0.1747], ["Ga", 0.5, 0.75, 0.1747], ["Ga", 0.75, 0.5, 0.1747], ["Sb", 0.125, 0.125, 0.131], ["Sb", 0.375, 0.375, 0.131], ["Sb", 0.125, 0.625, 0.131], ["Sb", 0.375, 0.875, 0.131], ["Sb", 0.625, 0.125, 0.131], ["Sb", 0.875, 0.375, 0.131], ["Sb", 0.625, 0.625, 0.131], ["Sb", 0.875, 0.875, 0.131], ["Ga", 0.9984, 0.9999, 0.0865], ["Ga", 0.2552, 0.2454, 0.0858], ["Ga", 0.0005, 0.5003, 0.0843], ["Ga", 0.2513, 0.7483, 0.0877], ["Ga", 0.5054, 0.9967, 0.0859], ["Ga", 0.7566, 0.2491, 0.0862], ["Ga", 0.5056, 0.4967, 0.0875], ["Ga", 0.7541, 0.7518, 0.0832], ["Sb", 0.1281, 0.3681, 0.0409], ["Sb", 0.3972, 0.1336, 0.0432], ["Sb", 0.1354, 0.8813, 0.0444], ["Sb", 0.3824, 0.627, 0.0459], ["Sb", 0.6415, 0.3841, 0.0429], ["Sb", 0.8833, 0.1292, 0.0405], ["Sb", 0.6354, 0.888, 0.0381], ["Sb", 0.8931, 0.6369, 0.0373], ["Ga", 0.0418, 0.2139, 0.9949], ["Ga", 0.2584, 0.0174, 0.0041], ["Ga", 0.0432, 0.7591, 0.9925], ["Ga", 0.2958, 0.4608, 0.0076], ["Ga", 0.5285, 0.2605, 0.9963], ["Ga", 0.7371, 0.0473, 0.9918], ["Ga", 0.5173, 0.7425, 0.0006], ["Ga", 0.7334, 0.539, 0.9987], ["O", 0.6409, 0.6514, 0.6462], ["Mg", 0.9548, 0.3706, 0.5828], ["Mg", 0.7838, 0.4038, 0.6898], ["Mg", 0.3071, 0.0256, 0.8639], ["Ga", 0.4275, 0.8316, 0.6418], ["Ga", 0.2172, 0.0144, 0.784], ["Ga", 0.1411, 0.092, 0.5029], ["O", 0.2207, 0.3243, 0.6641], ["Ga", 0.1219, 0.607, 0.5104], ["Mg", 0.909, 0.3577, 0.7827], ["Mg", 0.6342, 0.409, 0.9166], ["O", 0.4093, 0.7008, 0.617], ["Ga", 0.3519, 0.1849, 0.7226], ["Mg", 0.3016, 0.6774, 0.9523], ["Mg", 0.0351, 0.3437, 0.9061], ["Mg", 0.9632, 0.0694, 0.7589], ["Ga", 0.8063, 0.9941, 0.5699], ["Mg", 0.2771, 0.8257, 0.5146], ["Mg", 0.9921, 0.853, 0.7762], ["O", 0.3238, 0.873, 0.8776], ["O", 0.3391, 0.4945, 0.7659], ["Mg", 0.8937, 0.7974, 0.507], ["O", 0.8732, 0.9601, 0.7846], ["Mg", 0.42, 0.6865, 0.5592], ["O", 0.1331, 0.2708, 0.8692], ["Mg", 0.9199, 0.1666, 0.5072], ["Ga", 0.9437, 0.7407, 0.8609], ["Ga", 0.5574, 0.6353, 0.7834], ["O", 0.1403, 0.6301, 0.4577], ["O", 0.6671, 0.5035, 0.5967], ["Mg", 0.9624, 0.5636, 0.6483], ["O", 0.5424, 0.5967, 0.7324], ["Ga", 0.8816, 0.4017, 0.4941], ["O", 0.9036, 0.7883, 0.7343], ["Mg", 0.668, 0.0551, 0.5063], ["O", 0.8962, 0.8747, 0.4565], ["O", 0.8465, 0.5469, 0.6886], ["Ga", 0.7937, 0.9029, 0.7351], ["O", 0.3224, 0.9305, 0.6293], ["O", 0.7739, 0.3365, 0.8118], ["Ga", 0.6685, 0.2768, 0.7824], ["O", 0.2108, 0.6554, 0.8145], ["O", 0.6465, 0.1284, 0.4562], ["O", 0.457, 0.0382, 0.8387], ["O", 0.4841, 0.2238, 0.6363], ["Ga", 0.8918, 0.5904, 0.5546], ["Mg", 0.2742, 0.4265, 0.7189], ["Mg", 0.3295, 0.9799, 0.573], ["O", 0.3131, 0.1452, 0.899], ["O", 0.7584, 0.7294, 0.4852], ["O", 0.0527, 0.175, 0.7092], ["Mg", 0.6652, 0.6182, 0.5048], ["Mg", 0.0065, 0.7757, 0.6882], ["O", 0.5364, 0.3017, 0.9408], ["O", 0.2907, 0.9709, 0.9539], ["O", 0.0962, 0.9722, 0.7546], ["Ga", 0.6985, 0.3912, 0.5627], ["O", 0.1812, 0.0515, 0.8314], ["O", 0.4304, 0.7734, 0.9559], ["O", 0.5069, 0.5462, 0.8248], ["O", 0.1791, 0.4663, 0.5276], ["Ga", 0.9309, 0.014, 0.6569], ["Ga", 0.6063, 0.0753, 0.8514], ["O", 0.3029, 0.086, 0.6882], ["Mg", 0.4669, 0.2449, 0.5808], ["Mg", 0.6693, 0.4817, 0.8202], ["O", 0.0955, 0.4938, 0.9092], ["O", 0.187, 0.7503, 0.6517], ["Mg", 0.6024, 0.2375, 0.6739], ["Ga", 0.2393, 0.5049, 0.908], ["O", 0.809, 0.315, 0.5856], ["Mg", 0.549, 0.8545, 0.5282], ["O", 0.5193, 0.7676, 0.8625], ["Mg", 0.5809, 0.7087, 0.6978], ["Ga", 0.6678, 0.6589, 0.5911], ["Mg", 0.8379, 0.9822, 0.8419], ["O", 0.5718, 0.5189, 0.4787], ["Ga", 0.3499, 0.578, 0.6382], ["Mg", 0.1527, 0.0453, 0.7043], ["O", 0.2039, 0.2328, 0.4971], ["Mg", 0.4879, 0.427, 0.5133], ["O", 0.9078, 0.6227, 0.8905], ["Ga", 0.2813, 0.2666, 0.8716], ["Mg", 0.6411, 0.6322, 0.9327], ["O", 0.6533, 0.9566, 0.7446], ["O", 0.7627, 0.2547, 0.6647], ["O", 0.9255, 0.9006, 0.5488], ["O", 0.9618, 0.7251, 0.809], ["Mg", 0.9266, 0.1035, 0.9214], ["O", 0.7107, 0.8096, 0.6977], ["O", 0.3224, 0.8048, 0.4652], ["Ga", 0.1999, 0.6658, 0.6956], ["O", 0.3998, 0.8461, 0.5499], ["O", 0.2896, 0.5521, 0.6845], ["O", 0.7484, 0.505, 0.9453], ["O", 0.0709, 0.0385, 0.9054], ["Mg", 0.4317, 0.8608, 0.8267], ["Ga", 0.3134, 0.6388, 0.7771], ["Mg", 0.0454, 0.6443, 0.9227], ["O", 0.2184, 0.6913, 0.5393], ["O", 0.9554, 0.5172, 0.7773], ["O", 0.0867, 0.752, 0.8809], ["O", 0.895, 0.1223, 0.8638], ["O", 0.7896, 0.4879, 0.5289], ["O", 0.3353, 0.9274, 0.7826], ["Mg", 0.5177, 0.4393, 0.7272], ["Ga", 0.8032, 0.201, 0.6191], ["Ga", 0.1229, 0.3266, 0.53], ["O", 0.5729, 0.3289, 0.5474], ["O", 0.332, 0.3368, 0.586], ["O", 0.6953, 0.7765, 0.9194], ["O", 0.6929, 0.2085, 0.7366], ["O", 0.7098, 0.096, 0.6034], ["O", 0.8691, 0.0325, 0.707], ["O", 0.9244, 0.7215, 0.6457], ["O", 0.5431, 0.9309, 0.6336], ["Mg", 0.1673, 0.6908, 0.593], ["O", 0.0589, 0.6219, 0.7015], ["O", 0.4022, 0.3631, 0.9903], ["Ga", 0.4265, 0.4167, 0.9405], ["O", 0.4677, 0.8221, 0.6933], ["O", 0.803, 0.091, 0.5303], ["O", 0.822, 0.2794, 0.4744], ["Mg", 0.8374, 0.1984, 0.7094], ["O", 0.3338, 0.3916, 0.8961], ["O", 0.2331, 0.5428, 0.6052], ["Mg", 0.9207, 0.803, 0.5986], ["Mg", 0.7997, 0.2529, 0.8622], ["O", 0.5851, 0.6972, 0.5492], ["O", 0.1473, 0.6864, 0.9644], ["Ga", 0.5844, 0.0167, 0.5928], ["Mg", 0.2335, 0.7403, 0.8627], ["O", 0.4521, 0.4721, 0.6384], ["Ga", 0.5961, 0.5004, 0.6438], ["Mg", 0.8525, 0.6493, 0.773], ["O", 0.6831, 0.95, 0.8532], ["Ga", 0.8302, 0.4973, 0.8965], ["O", 0.8988, 0.8738, 0.8776], ["O", 0.6983, 0.4818, 0.8732], ["Mg", 0.0601, 0.1313, 0.8557], ["O", 0.3987, 0.3782, 0.4665], ["O", 0.6555, 0.184, 0.8822], ["O", 0.527, 0.9721, 0.9137], ["O", 0.0421, 0.1079, 0.5441], ["Mg", 0.7919, 0.6915, 0.6735], ["O", 0.1587, 0.024, 0.6], ["O", 0.813, 0.0113, 0.948], ["O", 0.3043, 0.5164, 0.9573], ["O", 0.4134, 0.5356, 0.5437], ["O", 0.6235, 0.4099, 0.6841], ["Mg", 0.0455, 0.8861, 0.9083], ["Mg", 0.6032, 0.9304, 0.6874], ["Ga", 0.6106, 0.8584, 0.8885], ["Mg", 0.427, 0.4193, 0.8054], ["O", 0.1227, 0.3773, 0.7333], ["O", 0.706, 0.6175, 0.7909], ["O", 0.9719, 0.3194, 0.5263], ["O", 0.5563, 0.086, 0.6902], ["O", 0.8617, 0.9415, 0.6183], ["Ga", 0.0701, 0.9548, 0.5597], ["O", 0.9673, 0.8021, 0.9494], ["O", 0.0275, 0.082, 0.4696], ["Ga", 0.1694, 0.8984, 0.6325], ["O", 0.946, 0.1485, 0.6304], ["O", 0.9972, 0.2342, 0.946], ["Mg", 0.3738, 0.3302, 0.6472], ["Mg", 0.4658, 0.6166, 0.874], ["O", 0.8886, 0.3649, 0.8876], ["O", 0.9712, 0.5256, 0.5918], ["O", 0.4561, 0.0812, 0.5772], ["Ga", 0.0835, 0.3071, 0.6849], ["Mg", 0.9785, 0.4888, 0.7219], ["O", 0.6617, 0.9397, 0.5561], ["O", 0.3088, 0.6334, 0.8939], ["O", 0.3999, 0.3241, 0.7104], ["O", 0.4387, 0.7345, 0.7851], ["Mg", 0.0664, 0.6023, 0.8035], ["Mg", 0.5706, 0.1385, 0.9272], ["Ga", 0.2991, 0.4658, 0.5625], ["Mg", 0.0773, 0.1573, 0.5963], ["O", 0.5521, 0.9591, 0.4875], ["Mg", 0.4277, 0.0733, 0.6517], ["O", 0.6051, 0.1539, 0.8046], ["O", 0.3732, 0.2768, 0.8265], ["O", 0.9952, 0.2107, 0.7873], ["Mg", 0.1954, 0.0952, 0.9329], ["O", 0.1585, 0.1209, 0.986], ["Mg", 0.3822, 0.8311, 0.7416], ["O", 0.0879, 0.8292, 0.5918], ["O", 0.5186, 0.5256, 0.9189], ["O", 0.1027, 0.3081, 0.5833], ["O", 0.8052, 0.6992, 0.5753], ["O", 0.8876, 0.3437, 0.7269], ["Mg", 0.8258, 0.8581, 0.9311], ["Ga", 0.4462, 0.1598, 0.8074], ["O", 0.5675, 0.3848, 0.7783], ["Ga", 0.1096, 0.2431, 0.7574], ["O", 0.6218, 0.6396, 0.9874], ["O", 0.1996, 0.9668, 0.526], ["Ga", 0.5952, 0.0917, 0.742], ["O", 0.4531, 0.1317, 0.7566], ["O", 0.6202, 0.1371, 0.9796], ["O", 0.9817, 0.4951, 0.4776], ["O", 0.0174, 0.4081, 0.6547], ["O", 0.2346, 0.1604, 0.7587], ["Ga", 0.3977, 0.8986, 0.9268], ["O", 0.2604, 0.7282, 0.7374], ["O", 0.0636, 0.9397, 0.6711], ["O", 0.9871, 0.6704, 0.5255], ["Mg", 0.1575, 0.4069, 0.622]]}, "structure_after_r2scan": {"lattice_angstrom": [[12.272, 0.0, 0.0], [0.0, 12.272, 0.0], [0.0, 0.0, 35.129]], "sites_fractional": [["Ga", 0.9686, 0.9771, 0.4334], ["Ga", 0.2756, 0.2819, 0.45], ["Ga", 0.0233, 0.5305, 0.4292], ["Ga", 0.2368, 0.7232, 0.4342], ["Ga", 0.5319, 0.0206, 0.4402], ["Ga", 0.7281, 0.2268, 0.4345], ["Ga", 0.479, 0.4719, 0.4384], ["Ga", 0.775, 0.7781, 0.4373], ["Sb", 0.1314, 0.3697, 0.3973], ["Sb", 0.3727, 0.1263, 0.4026], ["Sb", 0.1227, 0.871, 0.3947], ["Sb", 0.3742, 0.6121, 0.393], ["Sb", 0.6206, 0.3705, 0.3937], ["Sb", 0.8659, 0.1189, 0.3903], ["Sb", 0.625, 0.8757, 0.3943], ["Sb", 0.8715, 0.6319, 0.3914], ["Ga", 0.9997, 0.2469, 0.3509], ["Ga", 0.2493, 0.0008, 0.3526], ["Ga", 0.0011, 0.7531, 0.3485], ["Ga", 0.2485, 0.4942, 0.3491], ["Ga", 0.4939, 0.2451, 0.3513], ["Ga", 0.7447, 0.9949, 0.3475], ["Ga", 0.4986, 0.7462, 0.3508], ["Ga", 0.7472, 0.498, 0.3499], ["Sb", 0.125, 0.125, 0.3057], ["Sb", 0.375, 0.375, 0.3057], ["Sb", 0.125, 0.625, 0.3057], ["Sb", 0.375, 0.875, 0.3057], ["Sb", 0.625, 0.125, 0.3057], ["Sb", 0.875, 0.375, 0.3057], ["Sb", 0.625, 0.625, 0.3057], ["Sb", 0.875, 0.875, 0.3057], ["Ga", 0.0, 0.0, 0.262], ["Ga", 0.25, 0.25, 0.262], ["Ga", 0.0, 0.5, 0.262], ["Ga", 0.25, 0.75, 0.262], ["Ga", 0.5, 0.0, 0.262], ["Ga", 0.75, 0.25, 0.262], ["Ga", 0.5, 0.5, 0.262], ["Ga", 0.75, 0.75, 0.262], ["Sb", 0.125, 0.375, 0.2183], ["Sb", 0.375, 0.125, 0.2183], ["Sb", 0.125, 0.875, 0.2183], ["Sb", 0.375, 0.625, 0.2183], ["Sb", 0.625, 0.375, 0.2183], ["Sb", 0.875, 0.125, 0.2183], ["Sb", 0.625, 0.875, 0.2183], ["Sb", 0.875, 0.625, 0.2183], ["Ga", 0.0, 0.25, 0.1747], ["Ga", 0.25, 0.0, 0.1747], ["Ga", 0.0, 0.75, 0.1747], ["Ga", 0.25, 0.5, 0.1747], ["Ga", 0.5, 0.25, 0.1747], ["Ga", 0.75, 0.0, 0.1747], ["Ga", 0.5, 0.75, 0.1747], ["Ga", 0.75, 0.5, 0.1747], ["Sb", 0.125, 0.125, 0.131], ["Sb", 0.375, 0.375, 0.131], ["Sb", 0.125, 0.625, 0.131], ["Sb", 0.375, 0.875, 0.131], ["Sb", 0.625, 0.125, 0.131], ["Sb", 0.875, 0.375, 0.131], ["Sb", 0.625, 0.625, 0.131], ["Sb", 0.875, 0.875, 0.131], ["Ga", 0.9955, 0.0021, 0.087], ["Ga", 0.2513, 0.2476, 0.0864], ["Ga", 0.9968, 0.5022, 0.0852], ["Ga", 0.2474, 0.7516, 0.0884], ["Ga", 0.5026, 0.999, 0.0865], ["Ga", 0.7539, 0.2521, 0.0866], ["Ga", 0.5036, 0.4988, 0.088], ["Ga", 0.7514, 0.7536, 0.0837], ["Sb", 0.12, 0.3681, 0.0424], ["Sb", 0.39, 0.1335, 0.0436], ["Sb", 0.1283, 0.881, 0.0448], ["Sb", 0.3758, 0.6276, 0.047], ["Sb", 0.6354, 0.3846, 0.043], ["Sb", 0.8759, 0.1288, 0.0413], ["Sb", 0.629, 0.8874, 0.0386], ["Sb", 0.8861, 0.636, 0.0378], ["Ga", 0.0311, 0.216, 0.9968], ["Ga", 0.2478, 0.019, 0.0056], ["Ga", 0.0293, 0.7589, 0.9945], ["Ga", 0.286, 0.462, 0.0106], ["Ga", 0.5176, 0.2615, 0.9981], ["Ga", 0.7259, 0.0469, 0.9942], ["Ga", 0.5064, 0.7441, 0.0019], ["Ga", 0.7231, 0.5412, 0.9999], ["O", 0.6157, 0.6514, 0.6477], ["Mg", 0.9419, 0.375, 0.591], ["Mg", 0.755, 0.4043, 0.6909], ["Mg", 0.2788, 0.0229, 0.8651], ["Ga", 0.399, 0.8321, 0.645], ["Ga", 0.1915, 0.0172, 0.784], ["Ga", 0.1182, 0.0841, 0.5038], ["O", 0.2024, 0.3338, 0.6678], ["Ga", 0.0937, 0.5907, 0.5046], ["Mg", 0.8823, 0.3556, 0.7844], ["Mg", 0.6172, 0.4101, 0.919], ["O", 0.3852, 0.7018, 0.6201], ["Ga", 0.3254, 0.1851, 0.7244], ["Mg", 0.2882, 0.677, 0.9551], ["Mg", 0.0162, 0.3453, 0.9076], ["Mg", 0.9357, 0.0665, 0.7598], ["Ga", 0.7776, 0.9924, 0.572], ["Mg", 0.2507, 0.8134, 0.5155], ["Mg", 0.9699, 0.8527, 0.7772], ["O", 0.3034, 0.8714, 0.8794], ["O", 0.3165, 0.4907, 0.7677], ["Mg", 0.8768, 0.7952, 0.5077], ["O", 0.8497, 0.9577, 0.7865], ["Mg", 0.3992, 0.6873, 0.5624], ["O", 0.1106, 0.2749, 0.8688], ["Mg", 0.8989, 0.1641, 0.5082], ["Ga", 0.9238, 0.7433, 0.8632], ["Ga", 0.5328, 0.6373, 0.7868], ["O", 0.1253, 0.6241, 0.4539], ["O", 0.6396, 0.503, 0.5978], ["Mg", 0.9468, 0.5637, 0.6512], ["O", 0.5199, 0.5986, 0.7358], ["Ga", 0.8699, 0.4008, 0.4959], ["O", 0.8806, 0.788, 0.736], ["Mg", 0.6479, 0.0551, 0.5071], ["O", 0.8863, 0.8694, 0.4574], ["O", 0.823, 0.5438, 0.6891], ["Ga", 0.7686, 0.9018, 0.737], ["O", 0.2909, 0.9248, 0.6314], ["O", 0.7488, 0.3334, 0.8136], ["Ga", 0.6425, 0.2753, 0.7841], ["O", 0.1883, 0.6409, 0.8208], ["O", 0.6375, 0.1253, 0.4566], ["O", 0.4316, 0.0365, 0.8406], ["O", 0.4609, 0.2292, 0.639], ["Ga", 0.8665, 0.5891, 0.5555], ["Mg", 0.2478, 0.4282, 0.7201], ["Mg", 0.2997, 0.9727, 0.5757], ["O", 0.2871, 0.1445, 0.8992], ["O", 0.7433, 0.7271, 0.4859], ["O", 0.0303, 0.1801, 0.7072], ["Mg", 0.6415, 0.6237, 0.505], ["Mg", 0.9887, 0.7783, 0.6893], ["O", 0.5211, 0.2999, 0.9421], ["O", 0.2761, 0.9726, 0.9551], ["O", 0.071, 0.9747, 0.7543], ["Ga", 0.678, 0.3915, 0.5638], ["O", 0.1536, 0.0475, 0.832], ["O", 0.4174, 0.7741, 0.9572], ["O", 0.4822, 0.5454, 0.8273], ["O", 0.1558, 0.4563, 0.5282], ["Ga", 0.8961, 0.0139, 0.6577], ["Ga", 0.5813, 0.0724, 0.8532], ["O", 0.2756, 0.0915, 0.6885], ["Mg", 0.4387, 0.249, 0.5841], ["Mg", 0.6447, 0.4807, 0.822], ["O", 0.0766, 0.4944, 0.9123], ["O", 0.1495, 0.7779, 0.6705], ["Mg", 0.5775, 0.237, 0.6771], ["Ga", 0.2209, 0.5049, 0.9114], ["O", 0.7901, 0.3231, 0.5888], ["Mg", 0.5183, 0.8575, 0.5281], ["O", 0.4992, 0.7673, 0.864], ["Mg", 0.5543, 0.7079, 0.6996], ["Ga", 0.6424, 0.658, 0.5927], ["Mg", 0.8169, 0.9829, 0.8439], ["O", 0.5547, 0.5165, 0.4809], ["Ga", 0.3175, 0.581, 0.6388], ["Mg", 0.1239, 0.0452, 0.7022], ["O", 0.1865, 0.223, 0.4994], ["Mg", 0.4679, 0.4273, 0.5149], ["O", 0.8907, 0.6205, 0.8906], ["Ga", 0.2588, 0.268, 0.8729], ["Mg", 0.6248, 0.6325, 0.9345], ["O", 0.6285, 0.9565, 0.7468], ["O", 0.736, 0.2549, 0.6662], ["O", 0.8999, 0.8943, 0.5518], ["O", 0.942, 0.7261, 0.8112], ["Mg", 0.9099, 0.1053, 0.9236], ["O", 0.6849, 0.8081, 0.7001], ["O", 0.3167, 0.7879, 0.469], ["Ga", 0.1722, 0.6626, 0.702], ["O", 0.3718, 0.8436, 0.5516], ["O", 0.2678, 0.5587, 0.687], ["O", 0.7334, 0.5061, 0.9463], ["O", 0.053, 0.0379, 0.9077], ["Mg", 0.4077, 0.8613, 0.8293], ["Ga", 0.289, 0.6319, 0.7826], ["Mg", 0.026, 0.6452, 0.9249], ["O", 0.1872, 0.6756, 0.5351], ["O", 0.9286, 0.5166, 0.7812], ["O", 0.0663, 0.7534, 0.883], ["O", 0.8765, 0.1224, 0.8655], ["O", 0.7724, 0.4855, 0.5303], ["O", 0.3083, 0.9277, 0.7842], ["Mg", 0.4917, 0.4423, 0.7302], ["Ga", 0.7739, 0.2039, 0.6196], ["Ga", 0.1034, 0.3152, 0.5319], ["O", 0.5503, 0.3285, 0.5502], ["O", 0.3031, 0.3456, 0.5891], ["O", 0.6776, 0.7769, 0.9206], ["O", 0.6639, 0.2087, 0.7378], ["O", 0.6786, 0.1001, 0.6043], ["O", 0.8394, 0.0338, 0.7088], ["O", 0.9016, 0.7211, 0.6485], ["O", 0.5153, 0.9297, 0.636], ["Mg", 0.0935, 0.6573, 0.5795], ["O", 0.033, 0.6102, 0.7022], ["O", 0.3917, 0.3648, 0.9928], ["Ga", 0.4096, 0.4151, 0.9425], ["O", 0.4394, 0.8209, 0.6966], ["O", 0.7815, 0.089, 0.5325], ["O", 0.8094, 0.2799, 0.4754], ["Mg", 0.8095, 0.2, 0.711], ["O", 0.3133, 0.39, 0.8989], ["O", 0.2029, 0.5454, 0.6054], ["Mg", 0.8916, 0.8011, 0.6017], ["Mg", 0.7791, 0.251, 0.8637], ["O", 0.5623, 0.6996, 0.5506], ["O", 0.1328, 0.6896, 0.965], ["Ga", 0.5554, 0.0165, 0.5949], ["Mg", 0.2133, 0.7368, 0.8663], ["O", 0.4237, 0.4776, 0.6412], ["Ga", 0.5683, 0.5014, 0.645], ["Mg", 0.8283, 0.6518, 0.7773], ["O", 0.6616, 0.9488, 0.8534], ["Ga", 0.8112, 0.4966, 0.8975], ["O", 0.8786, 0.8756, 0.88], ["O", 0.6785, 0.4807, 0.8745], ["Mg", 0.0403, 0.1311, 0.8581], ["O", 0.3834, 0.3751, 0.468], ["O", 0.6364, 0.1805, 0.8831], ["O", 0.5105, 0.9728, 0.9144], ["O", 0.0172, 0.0994, 0.5441], ["Mg", 0.7693, 0.6902, 0.6758], ["O", 0.1281, 0.0132, 0.6003], ["O", 0.7982, 0.0126, 0.9495], ["O", 0.2886, 0.5153, 0.9599], ["O", 0.3944, 0.5366, 0.5461], ["O", 0.595, 0.4117, 0.6859], ["Mg", 0.026, 0.8862, 0.9111], ["Mg", 0.576, 0.9294, 0.6897], ["Ga", 0.5928, 0.8573, 0.8893], ["Mg", 0.4036, 0.4174, 0.8076], ["O", 0.0927, 0.3808, 0.7335], ["O", 0.6814, 0.6205, 0.7945], ["O", 0.9526, 0.3179, 0.5292], ["O", 0.5285, 0.0848, 0.6921], ["O", 0.8237, 0.937, 0.6205], ["Ga", 0.0451, 0.9439, 0.5604], ["O", 0.9485, 0.8001, 0.9517], ["O", 0.0073, 0.0803, 0.4698], ["Ga", 0.1385, 0.889, 0.6341], ["O", 0.9129, 0.1439, 0.6296], ["O", 0.9869, 0.234, 0.9474], ["Mg", 0.3574, 0.3357, 0.6537], ["Mg", 0.446, 0.6166, 0.8768], ["O", 0.8681, 0.3628, 0.8895], ["O", 0.9622, 0.5385, 0.5919], ["O", 0.4223, 0.0811, 0.5837], ["Ga", 0.0603, 0.3139, 0.6838], ["Mg", 0.9481, 0.4896, 0.7257], ["O", 0.6315, 0.9413, 0.5576], ["O", 0.2915, 0.6329, 0.8973], ["O", 0.3766, 0.3248, 0.7136], ["O", 0.4115, 0.7331, 0.7888], ["Mg", 0.0412, 0.5975, 0.8089], ["Mg", 0.5595, 0.1367, 0.9296], ["Ga", 0.2737, 0.4733, 0.562], ["Mg", 0.0439, 0.1463, 0.5962], ["O", 0.531, 0.9622, 0.488], ["Mg", 0.401, 0.0768, 0.6517], ["O", 0.5792, 0.1522, 0.8061], ["O", 0.3512, 0.2759, 0.8284], ["O", 0.9665, 0.2095, 0.7855], ["Mg", 0.1766, 0.0956, 0.9354], ["O", 0.1484, 0.1239, 0.9886], ["Mg", 0.3491, 0.8249, 0.7446], ["O", 0.0634, 0.8125, 0.5942], ["O", 0.5014, 0.5254, 0.9214], ["O", 0.0825, 0.2943, 0.5848], ["O", 0.7812, 0.6947, 0.5781], ["O", 0.8577, 0.3459, 0.7288], ["Mg", 0.8073, 0.8587, 0.9337], ["Ga", 0.4211, 0.1575, 0.8091], ["O", 0.5446, 0.3859, 0.7807], ["Ga", 0.0807, 0.2432, 0.7556], ["O", 0.6119, 0.6416, 0.9891], ["O", 0.1693, 0.9533, 0.5259], ["Ga", 0.5677, 0.0903, 0.7438], ["O", 0.4253, 0.1294, 0.7583], ["O", 0.6111, 0.1384, 0.9815], ["O", 0.9732, 0.4946, 0.4783], ["O", 0.9938, 0.3997, 0.6487], ["O", 0.208, 0.1647, 0.7603], ["Ga", 0.3813, 0.8987, 0.9279], ["O", 0.2264, 0.7206, 0.7455], ["O", 0.0283, 0.9484, 0.67], ["O", 0.9683, 0.6675, 0.5282], ["Mg", 0.1583, 0.3895, 0.6189]]}, "definitions": "The barrier for holes is the channel's valence edge less the insulator's, and that for electrons is the insulator's conduction edge less the channel's. By our own rule, the glass's valence edge passes over one filled level for every 20 anions, which in oxides usually puts it 0.2 to 0.7 eV under the highest, and with nitrogen can put it further. Its conduction edge passes over up to as many empty levels that are spread over fewer than ten atoms.", "run_times": ["r²SCAN and HSE06 on the channel's crystal in our DFT code (8 atoms): 64 s on 16 vCPUs (AMD EPYC).", "melt, quench and vibrations of the glass with PET-MAD, 6 runs (132 atoms): 2,598 to 3,046 s each on 4 vCPUs (AMD EPYC).", "r²SCAN relaxation of the glass in our DFT code, 6 runs (132 atoms): 172 to 951 s each on 16 vCPUs (AMD EPYC, Intel Xeon).", "levels of the glass in our DFT code, once with HSE06 and twice with dielectric-dependent PBE0, 6 runs (132 atoms): 370 to 1,791 s each on 16 vCPUs (AMD EPYC, Intel Xeon).", "melt and quench of the insulator on the channel with PET-MAD, 10 runs (298 atoms): 902 to 1,756 s each on 16 vCPUs (AMD EPYC, Intel Xeon).", "r²SCAN relaxation of the stack in our DFT code, 10 runs (298 atoms): 430 to 1,107 s each on 16 vCPUs (AMD EPYC, Intel Xeon)."]}